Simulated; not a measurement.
{"formula": "RaNiH4", "space_group": "Cmcm", "property": "optical response and colour of a metal", "method": {"name": "r²SCAN", "program": "dft", "known_error": "In our tests on 21 metals, its reflectance near 633 nm missed the measured one by 4 percentage points in the median, but by 19 to 28 in copper, TiN and AuAl₂, and in an earlier test by 38 in VN."}, "notes": ["The spectrum is that of independent particles, without local fields or spin–orbit coupling. The free electrons' damping isn't calculated, but taken as 0.1 eV. The transitions between bands are smeared by 0.1 eV, and their lifetimes, which would smooth peaks and dips, are left out.", "A reflectance is a flat surface's at normal incidence, and the colour is that of its mirror reflection in daylight. They and ε are means over polarisations. The film is free-standing and has that mean ε, and the sunlight is AM1.5G. The sphere is far smaller than the wavelength, and a value for a range is a mean over photon energy.", "The remaining notes are on the crystal's structure and ground state.", "Nearly all the compounds of Ra from which the hull is built are copies of like elements' compounds, so a missing competing phase is likelier than usual."], "caution": "Some of these results are doubtful; see the notes after them.", "structure": {"cell": {"a": 5.44, "b": 11.084, "c": 4.9}, "sites": [["Ra", "4c", 0, 0.1403, 0.25], ["Ni", "4c", 0, 0.4487, 0.25], ["H", "8f", 0, 0.4241, 0.5711], ["H", "8g", 0.25, 0.871, 0.25]], "relaxed_in": "r²SCAN", "starting_structure": "a guess, made by putting other elements into another crystal's structure, with its cell estimated from like compounds, by learned potentials and a fit to DFT's volumes"}, "values": {"unscreened_plasma_energy_of_free_electrons_eV": null, "polarisation_of_plasmon_and_onset": "none, as they are those of the mean ε", "lowest_plasmon_eV": null, "interband_onset_eV": 0.42, "reflectance_percent": {"450 nm": 31, "550 nm": 29, "633 nm": 29, "650 nm": 28}, "permittivity_at_633_nm": {"ε1": 11, "ε2": 3.9}, "interband_ε2": {"0.5 eV": 2.2, "0.75 eV": 3.7, "1 eV": 2.6, "1.25 eV": 2.0, "1.5 eV": 1.5, "2 eV": 4.6, "3 eV": 7.2, "5 eV": 3.3}, "colour_CIELAB": {"L*": 61, "a*": 0, "b*": -2, "C*": 2}, "sunlight_absorbed_by_an_opaque_piece_percent": 74, "daylight_through_a_10_nm_film_percent": 53, "width_of_hyperbolic_range_eV": 0.0, "absorption_of_a_small_sphere_in_water_um2_per_um3": {"400 to 700 nm": 11, "700 to 1350 nm": 2.5}, "mean_interband_ε2_from_800_to_2500_nm": 2.6}, "ground_state": {"method": "r²SCAN", "program": "dft", "energy_above_hull_meV_per_atom": 26, "magnetic_order": "none"}, "notes_on_the_results": {"notes": ["In this method it is a semimetal, whose few free carriers depend on how the Fermi level is smeared. Their plasma energy comes out about 0.7 eV (0.7 along a, 0.5 along b and 0.7 along c), which is too rough to count as a value, and the plasmon gets none either.", "Up to 8 eV, the mean ε₂ of the transitions between bands has local peaks of 3.9 at 0.7 eV, 7.5 at 2.9 eV, 4.6 at 6.1 eV and 4.4 at 7.0 eV. It first reaches 1 at 0.42 eV.", "At 633 nm, by axis, ε is 7.7 + 3.9i along a, 8.4 + 1.5i along b and 16 + 6.3i along c. Depending on the polarisation, it reflects 25% along a, 24% along b and 38% along c, a contrast of 14 points.", "The absorption of a small sphere of it in water has no strong, clear peak between 0.5 and 5 eV, but rises to 29 μm² per μm³ by 5 eV. The sphere's plasmon needs ε₁ near −3.5 and a small ε₂."]}, "run_times": {"this_property": ["r²SCAN single point with independent-particle optics (12 atoms, 420 k-points, 68 empty bands, k·p interpolation between the k-points): 23 min on 4 vCPUs (Intel Xeon)."]}}